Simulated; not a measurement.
{"formula": "SnSb3As", "space_group": "Cc", "property": "Mössbauer parameters", "of": {"nucleus": "121Sb"}, "method": {"name": "r²SCAN+rVV10", "program": "dft", "known_error": "In our tests its isomer shifts missed 16 measured ones by 0.5 mm/s on average, and its quadrupole couplings missed 83 measured ones of various elements, three of them Sb's, by 10% in the median."}, "notes": ["The parameters are for atoms at rest. Velocities are for the γ ray of 37.13 keV. The coupling is eQVzz, for the ground level's tabulated quadrupole moment Q of −543 mb (Stone, IAEA, INDC(NDS)-0833, 2021). A site's number counts its element's sites in the structure's order.", "The isomer shift is against InSb, from the density at the nucleus by a straight line that is fitted to the measured shifts of 16 sites. In our tests that line put InSb itself at +0.47 mm/s, and not at zero. How well it ranks similar crystals hasn't been tested.", "Spin–orbit coupling is left out, which can move the gradients at and beside Sn and Sb. In our tests it moved some heavy elements' by next to nothing, and Bi's in Bi₂Se₃ by over half."], "caution": "The crystal's structure or ground state is in some doubt; see the notes after the results.", "structure": {"cell": {"a": 11.936, "b": 6.609, "c": 7.99, "beta": 100.74}, "sites": [["Sn", "4a", 0, 0.0798, 0], ["Sb", "4a", 0.0316, 0.3911, 0.2544], ["Sb", "4a", 0.2206, 0.3428, 0.7385], ["Sb", "4a", 0.3624, 0.3245, 0.1723], ["As", "4a", 0.1785, 0.1403, 0.4455]], "relaxed_in": "r²SCAN+rVV10", "starting_structure": "a calculated one from the Alexandria database"}, "values": {"sites": {"Sb1": {"isomer_shift_mm_per_s": -2.5, "quadrupole_coupling_mm_per_s": 7.29, "Vzz_1e21_V_per_m2": -16.6, "asymmetry": 0.37, "Vzz_axis": "at 69° to its shortest bond (to As)"}, "Sb2": {"isomer_shift_mm_per_s": -2.64, "quadrupole_coupling_mm_per_s": 6.76, "Vzz_1e21_V_per_m2": -15.4, "asymmetry": 0.39, "Vzz_axis": "at 63° to its shortest bond (to As)"}, "Sb3": {"isomer_shift_mm_per_s": -2.66, "quadrupole_coupling_mm_per_s": 5.63, "Vzz_1e21_V_per_m2": -12.8, "asymmetry": 0.52, "Vzz_axis": "at 28° to its shortest bond (to Sn)"}}, "mean_isomer_shift_mm_per_s": -2.6}, "ground_state": {"method": "r²SCAN+rVV10", "program": "dft", "energy_above_hull_meV_per_atom": 86, "magnetic_order": "none"}, "notes_on_the_results": {"notes": ["By Löwdin's projections, Sb1's valence shell holds 1.77 s and 3.15 p electrons, of which the p orbital along the axis of Vzz holds 1.21 electrons, and the two across it 0.97 each on average; Sb2's valence shell holds 1.78 s and 3.09 p electrons, of which the p orbital along the axis of Vzz holds 1.18 electrons, and the two across it 0.95 each on average; Sb3's valence shell holds 1.77 s and 3.21 p electrons, of which the p orbital along the axis of Vzz holds 1.17 electrons, and the two across it 1.02 each on average. These counts move charge from anions to cations, so they compare only between sites with like neighbours, and to about 0.03 electron. In our tests such counts followed large changes of a gradient, but not always those of about 10%. In a few test crystals an s electron was worth about −19 mm/s of shift, and a p electron +1.", "The remaining notes are on the crystal's structure and ground state.", "In r²SCAN+rVV10, a gap as narrow as this crystal's is often half the real one, or less."]}, "run_times": {"this_property": ["r²SCAN+rVV10 single point with electric field gradients (10 atoms, 120 k-points): 41 s on 4 vCPUs (AMD EPYC).", "r²SCAN+rVV10 single point (10 atoms, 120 k-points): 59 s on 4 vCPUs (AMD EPYC).", "Together these used 6.7 vCPU-minutes."]}}